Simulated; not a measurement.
{"property": "hyperfine couplings of a paramagnetic defect, as ESR and ENDOR would see them", "host": "monoclinic HfO₂", "formula": "HfO2", "defect": "Ba on a site of Hf next to C on a site of O", "symbol": "Ba_Hf–C_O", "charge": 1, "spin_S": "1/2", "lies_on": "site 2 of O's 2 kinds (3 Hf at a mean 2.08 Å in the crystal)", "method": "Every coupling is calculated by DFT, and not measured, in the plane-wave PAW program VASP 6.6.1 (a patched build), with the tensors as in Szász, Hornos, Marsman and Gali (Phys. Rev. B 88, 075202). Each is under its method's name: the screened hybrid HSE06; DD-PBE0, an unscreened hybrid with a share of 1/ε∞ = 0.22 of exact exchange (with ε∞ from r²SCAN in our DFT code); the meta-GGA r²SCAN; or the GGA PBEsol. With less exact exchange a trapped carrier tends to spread further. The cell has 144 sites, on r²SCAN's lattice from our DFT code, with the Γ point alone, a cutoff of 400 eV and the PAW files Ba_sv, C, Hf_sv and O. The starting structure and the spin came from an earlier search over sites, shapes and spins, in r²SCAN and HSE06 in our DFT code. HSE06 relaxed it at that spin, aiming at forces under 0.05 eV/Å. Each method was then made self-consistent at that one structure and spin, from HSE06's orbitals. The contact term includes VASP's perturbative term for the core's polarisation at C and O, which VASP finds with a GGA's potential in every method. It leaves out the frozen core's polarisation at Ba and Hf. No quadrupole coupling is given for Hf, as the field gradient there depends too much on the PAW file or on spin–orbit coupling. The calculation is scalar-relativistic, with no spin–orbit coupling, and so has no g shift and no orbital term. It has no vibrations either. Nuclear spins, moments and abundances are from EasySpin's table, after Stone (IAEA INDC(NDS)-0658 and 0650).", "lab_check": "For nuclei other than transition-metal guests' own, the method passed its check against 73 measured couplings of 45 centres: HSE06's median error in a coupling's size was 7%, with 65 within 30%. DD-PBE0's was 7%, r²SCAN's 10% and PBEsol's 19%. HSE06's median error in 16 measured quadrupole couplings' sizes was 8%, and 58 of 71 centres had the point group of their source's model. Signs weren't checked, and many of the measured values were read from abstracts or from others' tables. Another 8 measured centres have no finished calculation.", "known_error": "In tests in HSE06 on a few centres, the largest coupling of the atom with the most spin changed by up to 7% in a cell twice as large (5 centres, in SiC, AlN, Si₃N₄ and HfO₂), by up to 3% with a higher cutoff and finer grids (9 centres), and by under 1% when relaxed further (10). In the first two of those tests, weaker couplings changed by up to 11% and 6%. All of those were at the Γ point. For five more centres in smaller cells of InGaZnO₄, In₂O₃ and ZnO, three of them at a mean-value point, the higher cutoff and finer grids changed none by over 4%. In narrower gaps the spin reaches further, and the errors are larger: for Se⁺ in Si, in PBEsol, 512 sites on a mesh changed the nearest Si's coupling by about 20%, and a weaker one by over a factor of two. Each PAW file was tested on a few small radicals or free ions, against all-electron X2C in PySCF in the same functional, with the coupling's operator by our own code. Each isotope below has VASP's error in a for the worst test with s-like spin, and for the worst with pure p or d spin, whose a comes from polarisation alone, where there was such a test. Those errors are percentages of the all-electron HSE06 value, and a positive one lies on the side away from zero. With p or d spin, much of r²SCAN's and PBEsol's difference from HSE06 in a is this error in the core's treatment, so b and the atoms' spins compare the functionals more fairly. The field gradients weren't tested in that way. Quadrupole couplings of B, Zn, Ga, Ge and In may be somewhat off. Searching 61 defects again, with three times the random moves, found a lower state at 7 of their 183 stable charges (4%).", "definitions": "Couplings are for H = S·A·I, with the state's whole spin S, and include the sign of the isotope's magnetic moment. The isotropic part a is the contact term. The axial part b is half of the dipolar principal value of largest size, so an axial tensor has a + 2b along its axis and a − b across it. At g = 2, 28.0 MHz splits a line by 1 mT. Vzz is the electric field gradient's principal value of largest size, and η is |Vxx − Vyy|/|Vzz|. In the methods other than HSE06, b and Vzz are from the principal values whose axes lie nearest to HSE06's. An atom's spin is the net spin, in electrons, of all the space that is nearer to it than to any other atom, so a vacancy's is shared among its neighbours. The parts by angular momentum are those within its PAW sphere, which misses much of a diffuse orbital and can take in some of a neighbour's. Places are in Å from the defect's middle. They and the axes are in the Cartesian frame of the primitive cell below. A small v is a vacancy.", "structure_in_HSE06": {"in_words": "One C lies between the sites, with 2 O at 1.40 to 1.42 Å and 2 Hf at 2.37 to 2.46 Å. One Ba lies 0.55 Å from a 7-fold site of Hf, with 8 O at 2.37 to 3.33 Å. A 3-fold site of O is empty, 2.10 Å from the C and 1.54 Å from the Ba. Those two atoms are 3.08 Å apart.", "atoms_as_element_x_y_z_spin": ["C 0.25 -1.42 0.87 0.63", "Ba -0.77 1.08 -0.61 0.01", "O 0.18 -0.67 2.06 0.10", "O -0.19 -2.73 1.20 0.09", "Hf 1.74 -1.39 -0.98 0.01", "O 2.63 -0.10 0.60 0.01", "O -0.02 3.24 -1.25 0.00", "O 0.79 -0.34 -2.54 0.00", "O -2.05 -0.28 -2.13 0.00", "Hf 1.41 1.17 1.84 0.00", "Hf -1.86 -1.60 2.11 0.04", "O -0.37 1.97 1.74 0.00", "O 0.04 -2.48 -1.43 0.01", "O -2.52 -0.27 0.72 0.02", "O 2.47 -2.74 0.44 0.02", "O -2.38 2.52 -2.27 0.00", "O -2.82 2.58 0.57 0.00", "O 2.26 2.51 0.47 0.00"]}, "spin_on_all_atoms_by_element": {"HSE06": {"Ba": 0.01, "C": 0.63, "Hf": 0.09, "O": 0.28}, "DD-PBE0": {"Ba": 0.01, "C": 0.62, "Hf": 0.09, "O": 0.28}, "r²SCAN": {"Ba": 0.01, "C": 0.62, "Hf": 0.09, "O": 0.28}, "PBEsol": {"Ba": 0.01, "C": 0.56, "Hf": 0.12, "O": 0.31}}, "isotopes": {"¹³C": {"I": "1/2", "γ/2π_MHz/T": 10.708, "natural_abundance_percent": 1.07, "tests_on_radicals": {"with s-like spin": {"all_electron_a_in_HSE06_MHz": 288, "VASP's_error_percent": {"HSE06": 1, "r²SCAN": 9, "PBEsol": 5}}, "with pure p spin": {"all_electron_a_in_HSE06_MHz": 83.2, "VASP's_error_percent": {"HSE06": 5, "r²SCAN": 40, "PBEsol": 19}}, "VASP's_error_in_b_in_HSE06_percent": 3}}, "¹³⁷Ba": {"I": "3/2", "γ/2π_MHz/T": 4.763, "Q_barn": 0.245, "natural_abundance_percent": 11.232, "tests_on_radicals": {"with s-like spin": {"all_electron_a_in_HSE06_MHz": 1901, "VASP's_error_percent": {"HSE06": 4, "r²SCAN": -5, "PBEsol": 5}}, "VASP's_error_in_b_in_HSE06_percent": 4}}, "¹⁷O": {"I": "5/2", "γ/2π_MHz/T": -5.774, "Q_barn": -0.0256, "natural_abundance_percent": 0.038, "tests_on_radicals": {"with s-like spin": {"all_electron_a_in_HSE06_MHz": -275, "VASP's_error_percent": {"HSE06": 3, "r²SCAN": 15, "PBEsol": 6}}, "with pure p spin": {"all_electron_a_in_HSE06_MHz": -58.8, "VASP's_error_percent": {"HSE06": 5, "r²SCAN": 69, "PBEsol": 19}}, "VASP's_error_in_b_in_HSE06_percent": 2}}, "¹⁷⁷Hf": {"I": "7/2", "γ/2π_MHz/T": 1.728, "Q_barn": 3.37, "natural_abundance_percent": 18.6, "tests_on_radicals": {"with pure d spin": "none", "with s-like spin": {"all_electron_a_in_HSE06_MHz": 511, "VASP's_error_percent": {"HSE06": 10, "r²SCAN": 10, "PBEsol": 12}}, "VASP's_error_in_b_in_HSE06_percent": -7}}}, "about_the_shells": "No symmetry was imposed on the runs. The approximate point group has those of the crystal's operations that keep the nearby atoms within 0.07 Å (0.2 Å in a flexible network, if its bonds match), and the main spins and their couplings within 15%, in HSE06 or on a mesh if one was run. Spins and tensors are averaged over it, since the supercell and its k-point often have less symmetry than the defect. Where they split like nuclei by more than that, the group found is too low. A shell is the nuclei of one element that lie about as far from the defect's middle and whose principal values match within about 5% of the largest, by symmetry or by chance. Its values are their mean, and its place, neighbours and axis are those of one of them. Only the defect's own atoms, those with the most spin and the most strongly coupled are given, and none that lies nearly as close to the defect's image in the next cell. The values are for one frozen structure, whose spin can be gathered on fewer atoms than ESR finds. A real centre that hops or tunnels between like distortions shows their average, and one on another of the host's sites may differ.", "approximate_point_group": "C1", "shells": [{"nucleus": "¹³C", "count": 1, "role": "the defect's own and the one with the most spin in HSE06", "place_Å": "0.25 -1.42 0.87", "neighbours": "2 O at 1.40 to 1.42 Å and 2 Hf at 2.37 to 2.46 Å", "spin_on_each_atom": {"HSE06": 0.628, "DD-PBE0": 0.623, "r²SCAN": 0.623, "PBEsol": 0.556}, "spin_in_its_sphere_in_HSE06": {"s": 0.026, "p": 0.343}, "isotropic_a_MHz": {"HSE06": 109, "DD-PBE0": 105, "r²SCAN": 170, "PBEsol": 71.6}, "core's_part_of_a_in_HSE06_MHz": -76.9, "axial_b_MHz": {"HSE06": 68.4, "DD-PBE0": 67.9, "r²SCAN": 71.2, "PBEsol": 59.5}, "principal_values_in_HSE06_MHz": [245, 41.2, 39.1], "axis_of_b_in_HSE06": "0.93 -0.28 0.22"}, {"nucleus": "¹³⁷Ba", "count": 1, "role": "the defect's own", "place_Å": "-0.77 1.08 -0.61", "from_the_nearest_atom_with_the_most_spin_Å": 3.08, "neighbours": "8 O at 2.37 to 3.33 Å", "spin_on_each_atom": {"HSE06": 0.009, "DD-PBE0": 0.009, "r²SCAN": 0.009, "PBEsol": 0.011}, "spin_in_its_sphere_in_HSE06": {"p": 0.003, "d": 0.004}, "isotropic_a_MHz": {"HSE06": 11.9, "DD-PBE0": 11.9, "r²SCAN": 10.5, "PBEsol": 13.0}, "axial_b_MHz": {"HSE06": 5.91, "DD-PBE0": 5.97, "r²SCAN": 6.2, "PBEsol": 6.17}, "principal_values_in_HSE06_MHz": [23.7, 6.16, 5.76], "axis_of_b_in_HSE06": "-0.12 0.93 -0.34", "quadrupole_coupling_eQVzz/h_MHz": {"HSE06": 179, "DD-PBE0": 179, "r²SCAN": 180, "PBEsol": 172}, "η_in_HSE06": 0.61}, {"nucleus": "¹⁷O", "count": 1, "place_Å": "0.18 -0.67 2.06", "from_the_nearest_atom_with_the_most_spin_Å": 1.4, "neighbours": "1 C at 1.40 Å and 3 Hf at 2.23 to 2.40 Å", "spin_on_each_atom": {"HSE06": 0.101, "DD-PBE0": 0.101, "r²SCAN": 0.097, "PBEsol": 0.104}, "spin_in_its_sphere_in_HSE06": {"s": 0.002, "p": 0.068}, "isotropic_a_MHz": {"HSE06": -17.9, "DD-PBE0": -17.1, "r²SCAN": -27.9, "PBEsol": -10.3}, "core's_part_of_a_in_HSE06_MHz": 13.0, "axial_b_MHz": {"HSE06": -17.9, "DD-PBE0": -17.9, "r²SCAN": -16.9, "PBEsol": -17.2}, "principal_values_in_HSE06_MHz": [-53.8, -0.8, 0.79], "axis_of_b_in_HSE06": "0.89 -0.23 0.40", "quadrupole_coupling_eQVzz/h_MHz": {"HSE06": -6.73, "DD-PBE0": -6.71, "r²SCAN": -6.72, "PBEsol": -6.22}, "η_in_HSE06": 0.38}, {"nucleus": "¹⁷O", "count": 1, "place_Å": "-0.19 -2.73 1.20", "from_the_nearest_atom_with_the_most_spin_Å": 1.42, "neighbours": "1 C at 1.42 Å and 3 Hf at 2.21 to 2.35 Å", "spin_on_each_atom": {"HSE06": 0.085, "DD-PBE0": 0.086, "r²SCAN": 0.085, "PBEsol": 0.09}, "spin_in_its_sphere_in_HSE06": {"s": 0.002, "p": 0.052}, "isotropic_a_MHz": {"HSE06": -13.3, "DD-PBE0": -12.7, "r²SCAN": -23.0, "PBEsol": -6.97}, "core's_part_of_a_in_HSE06_MHz": 9.97, "axial_b_MHz": {"HSE06": -14.2, "DD-PBE0": -14.2, "r²SCAN": -13.6, "PBEsol": -14.0}, "principal_values_in_HSE06_MHz": [-41.8, 1.79, 0.07], "axis_of_b_in_HSE06": "0.87 -0.42 0.28", "quadrupole_coupling_eQVzz/h_MHz": {"HSE06": -7.51, "DD-PBE0": -7.49, "r²SCAN": -7.52, "PBEsol": -7.01}, "η_in_HSE06": 0.5}, {"nucleus": "¹⁷⁷Hf", "count": 1, "place_Å": "1.35 -4.26 1.66", "from_the_nearest_atom_with_the_most_spin_Å": 3.15, "neighbours": "7 O at 2.01 to 2.25 Å", "spin_on_each_atom": {"HSE06": 0.014, "DD-PBE0": 0.014, "r²SCAN": 0.015, "PBEsol": 0.017}, "spin_in_its_sphere_in_HSE06": {"s": 0.001, "p": 0.001, "d": 0.012}, "isotropic_a_MHz": {"HSE06": 33.3, "DD-PBE0": 33.8, "r²SCAN": 33.6, "PBEsol": 36.8}, "axial_b_MHz": {"HSE06": 2.17, "DD-PBE0": 2.21, "r²SCAN": 2.02, "PBEsol": 2.47}, "principal_values_in_HSE06_MHz": [37.7, 31.4, 30.9], "axis_of_b_in_HSE06": "0.70 -0.68 0.23"}, {"nucleus": "¹⁷O", "count": 1, "place_Å": "2.47 -2.74 0.44", "from_the_nearest_atom_with_the_most_spin_Å": 2.62, "neighbours": "4 Hf at 2.09 to 2.25 Å", "spin_on_each_atom": {"HSE06": 0.022, "DD-PBE0": 0.022, "r²SCAN": 0.022, "PBEsol": 0.024}, "spin_in_its_sphere_in_HSE06": {"s": 0.001, "p": 0.013}, "isotropic_a_MHz": {"HSE06": -12.5, "DD-PBE0": -12.3, "r²SCAN": -13.9, "PBEsol": -10.7}, "core's_part_of_a_in_HSE06_MHz": 2.08, "axial_b_MHz": {"HSE06": -3.08, "DD-PBE0": -3.09, "r²SCAN": -3.26, "PBEsol": -3.17}, "principal_values_in_HSE06_MHz": [-18.6, -9.41, -9.39], "axis_of_b_in_HSE06": "0.82 -0.46 -0.35", "quadrupole_coupling_eQVzz/h_MHz": {"HSE06": -1.06, "DD-PBE0": -1.06, "r²SCAN": -1.08, "PBEsol": -1.05}, "η_in_HSE06": 0.88}, {"nucleus": "¹⁷⁷Hf", "count": 1, "place_Å": "1.74 -1.39 -0.98", "from_the_nearest_atom_with_the_most_spin_Å": 2.37, "neighbours": "6 O at 2.07 to 2.22 Å and 1 C at 2.37 Å", "spin_on_each_atom": {"HSE06": 0.014, "DD-PBE0": 0.015, "r²SCAN": 0.013, "PBEsol": 0.023}, "spin_in_its_sphere_in_HSE06": {"d": 0.015}, "isotropic_a_MHz": {"HSE06": -15.2, "DD-PBE0": -14.8, "r²SCAN": -21.7, "PBEsol": -13.0}, "axial_b_MHz": {"HSE06": 1.82, "DD-PBE0": 1.84, "r²SCAN": 1.71, "PBEsol": 1.85}, "principal_values_in_HSE06_MHz": [-17.8, -16.2, -11.6], "axis_of_b_in_HSE06": "-0.19 -0.51 0.84"}, {"nucleus": "¹⁷⁷Hf", "count": 1, "place_Å": "-1.86 -1.60 2.11", "from_the_nearest_atom_with_the_most_spin_Å": 2.46, "neighbours": "7 O at 2.03 to 2.24 Å and 1 C at 2.46 Å", "spin_on_each_atom": {"HSE06": 0.041, "DD-PBE0": 0.042, "r²SCAN": 0.043, "PBEsol": 0.056}, "spin_in_its_sphere_in_HSE06": {"d": 0.034}, "isotropic_a_MHz": {"HSE06": -14.3, "DD-PBE0": -13.6, "r²SCAN": -17.2, "PBEsol": -7.32}, "axial_b_MHz": {"HSE06": 2.17, "DD-PBE0": 2.2, "r²SCAN": 2.12, "PBEsol": 2.43}, "principal_values_in_HSE06_MHz": [-17.1, -15.8, -9.92], "axis_of_b_in_HSE06": "-0.07 -0.26 0.96"}], "agreement_between_methods": {"about": "Each is against HSE06. The overlap is 1 − Σ|s − s′|/Σ(|s| + |s′|) over all atoms, and is 1 where their spins are the same. The counts and the mean are over the shells above that have a principal value of 5 MHz or more in HSE06, and the mean is of the changes' sizes, in the principal value whose axis lies nearest to that of HSE06's largest. DD-PBE0 has nearly HSE06's share of exact exchange in this host, so their agreement is little test.", "DD-PBE0": {"overlap_of_the_atoms'_spins": 0.99, "shells_with_the_same_sign_of_a": "8 of 8", "same_strongest_shell": true, "mean_change_in_the_largest_principal_value_percent": 2}, "r²SCAN": {"overlap_of_the_atoms'_spins": 0.99, "shells_with_the_same_sign_of_a": "8 of 8", "same_strongest_shell": true, "mean_change_in_the_largest_principal_value_percent": 16}, "PBEsol": {"overlap_of_the_atoms'_spins": 0.93, "shells_with_the_same_sign_of_a": "8 of 8", "same_strongest_shell": true, "mean_change_in_the_largest_principal_value_percent": 17}}, "host_crystal": {"space_group": "P2_1/c", "primitive_cell_Å": ["5.1136 0.0000 -0.0068", "0.0000 5.1816 0.0000", "-0.8647 0.0000 5.2237"], "supercell_matrix": [[-1, 2, -1], [1, 2, 1], [2, -1, -1]], "nearest_image_Å": 12.4}, "run_times": ["a rough start in PBEsol or PBEsol+U, an HSE06 relaxation, and the couplings in HSE06 and then in the three other methods, in VASP (144 atoms): 9,037 s on 16 vCPUs (AMD EPYC)."]}